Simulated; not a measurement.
{"formula": "BeZnSi2P4", "space_group": "I-4", "property": "surface energy and band edges", "of": {"face": "(1 0 1)", "terminations": ["P, with Si at 0.60 Å beneath it as cut", "Zn, with P at 0.62 Å beneath it as cut"]}, "method": {"name": "r²SCAN on a slab", "program": "dft"}, "notes": ["The cut breaks 6.6 Zn–P (2.34 Å), 3.3 Be–P (2.20 Å) and 3.3 Si–P (2.26 Å) bonds per nm², for the two new faces together.", "The slab's two sides differ, so its energy and stress are their means, and any pair of numbers is in the order of the terminations.", "The slab is bare and stoichiometric. A learned potential (PET-OMat) chose its cut.", "The remaining notes are on the crystal's structure and ground state.", "The gap in r²SCAN is typically 20 to 30% too narrow, by our tests."], "caution": "Some of these results are doubtful; see the notes after them.", "values": {"mean_surface_energy_J_per_m2": null, "ionisation_energy_eV": null, "electron_affinity_eV": null}, "structure": {"cell": {"a": 5.242, "c": 10.356}, "sites": [["Be", "2a", 0, 0, 0], ["Zn", "2c", 0, 0.5, 0.25], ["Si", "2b", 0, 0, 0.5], ["Si", "2d", 0, 0.5, 0.75], ["P", "8g", 0.2372, 0.2519, 0.8803]], "relaxed_in": "r²SCAN", "starting_structure": "a calculated one from the Open Quantum Materials Database", "slab": {"atoms": 40, "thickness_A": 23.4, "surface_cell": {"a": 5.24, "b": 6.37, "gamma": 114.3}}}, "ground_state": {"method": "r²SCAN", "program": "dft", "energy_above_hull_meV_per_atom": 10, "magnetic_order": "none"}, "notes_on_the_results": {"notes": ["As cut, the slab has an electric field inside, from a polar cut or from charge that passes between its sides, and it wasn't relaxed. Another termination of this face needn't have one. Such a field tilts a slab's levels, and makes its energy depend on its thickness. So its figures are unreliable, and none is given as a value."], "on_the_method": {"known_error": "None applies, since it gives no value."}}, "run_times": {"this_property": ["The learned potential PET-OMat, first guess at the structure, which DFT may not use (8 atoms): 10 s on 4 vCPUs (AMD EPYC).", "The learned potential PET-OMat, screening and relaxations of candidate slabs, 3 runs (at most 128 atoms): from 57 s (1 face) to 3.6 min (14 faces) on 16 vCPUs (AMD EPYC), summing to 5.5 min.", "r²SCAN single point, 26 runs: from 10 s (16 atoms, 72 k-points) to 4.8 min (80 atoms, 54 k-points, cell with vacuum) on 16 vCPUs, summing to 24 min.", "r²SCAN single point, 6 runs: from 6 s (8 atoms, 112 k-points) to 40 s (32 atoms, 16 k-points, cell with vacuum) on 4 vCPUs (AMD EPYC), summing to 1.7 min.", "r²SCAN relaxation in a fixed cell (24 atoms, 9 k-points, cell with vacuum, 6 steps): 32 s on 4 vCPUs (AMD EPYC).", "r²SCAN relaxation in a fixed cell, 8 runs (cell with vacuum): from 25 s (40 atoms, 9 k-points, 5 steps) to 2.6 min (80 atoms, 24 k-points, 5 steps) on 16 vCPUs (AMD EPYC), summing to 7.6 min.", "r²SCAN single point with band energies, 3 runs (cell with vacuum): from 36 s (40 atoms, 16 k-points, bands at 20 k-points) to 1.7 min (64 atoms, 18 k-points, bands at 22 k-points) on 16 vCPUs (AMD EPYC), summing to 3.6 min.", "r²SCAN single point with band energies, 2 runs (8 atoms, bands at 1 k-point): 9 s (75 k-points) and 9 s (4×4×4 k-mesh) on 4 vCPUs (AMD EPYC).", "HSE06 single point with band energies (8 atoms, 75 k-points, bands at 4 k-points): 15 s on 16 vCPUs (AMD EPYC).", "HSE06 single point, 4 runs (cell with vacuum): from 81 s (24 atoms, 4 k-points) to 31 min (48 atoms, 12 k-points) on 16 vCPUs (AMD EPYC), summing to 68 min.", "Together these used 29 vCPU-hours.", "These runs were for 6 cuts of its faces together."]}}